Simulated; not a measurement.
{"formula": "Sc3PdAu2In3", "space_group": "P-62m", "property": "Mössbauer parameters", "of": {"nucleus": "197Au"}, "method": {"name": "r²SCAN", "program": "dft", "known_error": "Those of linear gold(I) were 11 to 38% too small, and those of square-planar gold(III) up to 1.9 mm/s off, most of all where the measured one is near zero."}, "notes": ["Spin–orbit coupling is left out, which can move the gradients at and beside Au and In. In our tests it moved some heavy elements' by next to nothing, and Bi's in Bi₂Se₃ by over half.", "The line was fitted to shifts from −1.47 to +2.45 mm/s, so one outside that range may be further off."], "values": {"sites": {"Au": {"isomer_shift_mm_per_s": null, "quadrupole_splitting_mm_per_s": 2.72, "Vzz_1e21_V_per_m2": 25.6, "asymmetry": 0, "Vzz_axis": "along c"}}}, "structure": {"cell": {"a": 7.681, "c": 3.505}, "sites": [["Sc", "3f", 0.3947, 0, 0], ["Pd", "1a", 0, 0, 0], ["Au", "2d", "1/3", "2/3", 0.5], ["In", "3g", 0.7304, 0, 0.5]], "relaxed_in": "r²SCAN", "starting_structure": "a calculated one from the Open Quantum Materials Database"}, "ground_state": {"method": "r²SCAN", "program": "dft", "energy_above_hull_meV_per_atom": 0, "magnetic_order": "none"}, "notes_on_the_results": {"notes": ["The parameters are for atoms at rest. Velocities are for the γ ray of 77.3 keV. The splitting has the sign of eQVzz, for the ground level's tabulated quadrupole moment Q of +547 mb (Stone, IAEA, INDC(NDS)-0833, 2021).", "At Au the isomer shift comes out as +4.92 mm/s.", "By Löwdin's projections in the DFT code, Au's d orbitals hold 9.56 electrons, and dxy + dx²−y² − (dxz + dyz)/2 − dz² is −0.05, with z along the axis of Vzz. These counts move charge from anions to cations, so they compare only between sites with like neighbours, and to about 0.03 electron. A positive imbalance makes Vzz more positive, but uneven p orbitals, which aren't counted, often outweigh it.", "The isomer shift is against a source in Pt, from the density at the nucleus by a straight line that is fitted to the measured shifts of 12 sites. It misses those by nearly a fifth of their range, so the shift isn't given as a value."]}, "run_times": {"this_property": ["r²SCAN single point with electric field gradients (9 atoms, 2,783 k-points): 3.0 min on 4 vCPUs (Intel Xeon).", "r²SCAN single point with electric field gradients on a coarser k-mesh as a check (9 atoms, 1,458 k-points): 78 s on 4 vCPUs (Intel Xeon).", "r²SCAN single point (9 atoms, 686 k-points): 40 s on 4 vCPUs (AMD EPYC).", "Together these used 20 vCPU-minutes."]}}